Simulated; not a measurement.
{"formula": "Ti4InSiN2", "space_group": "P-6m2", "property": "relaxed structure and formation energy", "method": {"name": "r²SCAN", "program": "dft", "known_error": "On compounds other than oxides and halides in our tests, it missed measured formation enthalpies by 0.06 eV per atom and volumes by 1.6% on average. Its competing phases and elements may have used any of our builds. Put on one zero, their energies agreed within 0.13 meV per atom in nine of ten, but about one magnetic run in fifty ended in another state."}, "notes": ["A learned potential took the relaxation's first steps, and DFT finished it. No distortion of lower symmetry was looked for, except any that an order of spins or orbitals brings, so the crystal may be unstable against one.", "The hull is built from a list of measured and predicted phases of these elements, in the same method. Most of those were relaxed by a learned potential and then loosely by DFT, which in a few left the potential's cell as it was.", "In our tests the cohesive energies of 22 transition metals missed by 0.4 eV per atom on average, and a compound carries its elements' errors in proportion.", "The states at the Fermi level are averaged over about 0.1 eV.", "A label such as Ti1 counts that element's sites, in the structure's order.", "Our list of phases has no other structure of this formula, so none was compared."], "values": {"formation_energy_eV_per_atom": -1.25, "energy_above_hull_meV_per_atom": 57, "cohesive_energy_eV_per_atom": 5.67, "band_gap_eV": 0.0, "states_at_fermi_level_per_eV_per_atom": 0.52, "unenhanced_sommerfeld_coefficient_mJ_per_K2_per_mol_of_atoms": 1.24, "density_g_per_cm3": 5.65, "volume_Å3_per_atom": 13.3, "magnetic_order": "none", "dimensions_of_bonding": 3, "is_polar": false, "nearest_neighbours_Å": {"Ti–N": 2.07, "Ti–Si": 2.65, "Ti–In": 2.97}, "neighbours": {"Ti1": "3 N at 2.11 Å, 3 Si at 2.65 Å and 9 Ti (3 at 2.88 and 6 at 3.04 Å)", "Ti2": "3 N at 2.07 Å, 9 Ti (3 at 2.88 and 6 at 3.04 Å) and 3 In at 2.97 Å", "In": "6 Ti at 2.97 Å and 6 In at 3.04 Å [anticuboctahedron]", "Si": "6 Ti at 2.65 Å", "N": "6 Ti (3 at 2.07 and 3 at 2.11 Å) [NTi₆ octahedron, angles 87 to 94°]"}, "shortest_distances_of_other_pairs_Å": {"Si–Si": 3.04}, "lowest_mixture_of_other_formulas": [{"formula": "InTi4N3", "space_group": "P6_3/mmc", "share_of_atoms": 0.5, "formation_energy_eV_per_atom": -1.591, "structure_is_by_analogy": true}, {"formula": "Ti5Si3N", "space_group": "P6_3/mcm", "share_of_atoms": 0.375, "formation_energy_eV_per_atom": -1.096, "structure_is_by_analogy": true}, {"formula": "Ti2InN", "space_group": "P6_3/mmc", "share_of_atoms": 0.083, "formation_energy_eV_per_atom": -1.21, "structure_is_from": "the Materials Project"}, {"formula": "In", "share_of_atoms": 0.042}], "energy_above_that_mixture_meV_per_atom": 57}, "structure": {"cell": {"a": 3.036, "c": 13.333}, "sites": [["Ti", "2g", 0, 0, 0.3511], ["Ti", "2h", "1/3", "2/3", 0.1801], ["In", "1a", 0, 0, 0], ["Si", "1d", "1/3", "2/3", 0.5], ["N", "2i", "2/3", "1/3", 0.2629]], "relaxed_in": "r²SCAN", "before_relaxation": {"source": "a calculated one from the Open Quantum Materials Database", "space_group": "P-6m2", "cell": {"a": 3.04, "c": 13.369}, "sites": [["Ti", "2g", 0, 0, 0.3513], ["Ti", "2h", "1/3", "2/3", 0.1792], ["In", "1a", 0, 0, 0], ["Si", "1d", "1/3", "2/3", 0.5], ["N", "2i", "2/3", "1/3", 0.2627]]}}, "notes_on_the_results": {"notes": ["Through its 3 N, each Ti shares edges with 3 Ti, and corners with 9 Ti (Ti–N–Ti 92 to 178°). That count leaves out In and Si.", "The formation energy is relative to ω-Ti (lower in r²SCAN than its usual form), tetragonal In, diamond Si and N₂ molecules.", "No lower state came from starting with parallel or opposed spins."]}, "run_times": {"relaxation_and_ground_state": ["The learned potential PET-MAD, first guess at the structure, which DFT may not use (8 atoms): 11 s on 4 vCPUs (AMD EPYC).", "r²SCAN single point, 10 runs (8 atoms): from 8 s (432 k-points, light settings) to 18 s (432 k-points, spin-polarised, light settings) on 4 vCPUs (AMD EPYC), summing to 2.3 min.", "r²SCAN single point, 2 runs (16 atoms, spin-polarised, light settings): 16 s (216 k-points) and 17 s (288 k-points) on 16 vCPUs (AMD EPYC).", "r²SCAN relaxation (8 atoms, 432 k-points, 7 steps): 21 s on 4 vCPUs (AMD EPYC).", "r²SCAN relaxation (8 atoms, 1,024 k-points, 5 steps): 11 s on 16 vCPUs (AMD EPYC).", "r²SCAN single point with band energies (8 atoms, 507 k-points, bands at 174 k-points): 20 s on 4 vCPUs (AMD EPYC).", "Together these used 24 vCPU-minutes."]}}